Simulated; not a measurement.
{"formula": "AgHg2InS4", "space_group": "I-42m", "property": "spin–orbit splittings at the band edges", "method": {"name": "r²SCAN with spin–orbit coupling", "program": "dft", "known_error": "In our tests on 11 semiconductors with no atom heavier than tellurium, r²SCAN's split-off energies were typically 5% under the measured ones (in Carrier and Wei, arXiv:cond-mat/0403409), while its gaps are usually too narrow, and its spin splittings have had only one test against measurement (Sakano et al., arXiv:1205.3005)."}, "notes": ["The bands, and so the gap, were made self-consistent with spin–orbit coupling, with no atom moved.", "Coordinates of k are in the reciprocal axes of the conventional cell.", "The remaining notes are on the crystal's structure and ground state.", "The ground state's two gaps alone don't show whether spin–orbit coupling has inverted the bands.", "r²SCAN+rVV10 puts Cu's and Ag's filled d levels too high, so such a compound's gap is typically 0.6 to 1.1 eV too narrow, and can close."], "caution": "Some of these results are doubtful; see the notes after them.", "values": {"r²SCAN_gap_without_the_coupling_eV": 0.26, "r²SCAN_gap_with_the_coupling_eV": 0.24, "valence_top_at": "near k = (0.02, 0, 0)", "conduction_bottom_at": "Γ", "valence_spin_splitting_meV": 8, "valence_spin_splitting_coefficient_α_eV_Å": 0.26, "conduction_spin_splitting_meV": 0, "conduction_spin_splitting_coefficient_α_eV_Å": 0.22}, "structure": {"cell": {"a": 5.883, "c": 11.514}, "sites": [["Ag", "2a", 0, 0, 0], ["Hg", "4d", 0, 0.5, 0.25], ["In", "2b", 0, 0, 0.5], ["S", "8i", 0.2457, 0.2457, 0.3789]], "relaxed_in": "r²SCAN+rVV10", "starting_structure": "a calculated one from the Alexandria database"}, "ground_state": {"method": "r²SCAN+rVV10", "program": "dft", "energy_above_hull_meV_per_atom": 23, "magnetic_order": "none"}, "notes_on_the_results": {"notes": ["r²SCAN's gap with the coupling, 0.24 eV, is well under HSE06's with spin–orbit coupling, 0.87, which can make the spin splittings many times too large.", "Without the coupling, the valence edge at Γ has three levels within 114 meV. With it, the second pair of levels there lies 115 meV lower than the first, and the third 154 meV lower. The closest fit to one threefold level has a split-off energy of 78 meV, with the reverse of the coupling's sign in p orbitals. That doesn't count as a value, since unrelated levels can fit an energy so far under their spread by chance.", "Without the coupling, the conduction edge isn't a threefold level that lies clear of the other bands, so it gets no split-off energy.", "Spins at the valence edge: the band's two branches lie 8.4 meV apart. The edge lies 0.017 Å⁻¹ from Γ, where time reversal makes them meet, and 1.9 meV higher than the band there. Near Γ they part by 2αk, with a linear coefficient α of 0.26 eV Å across [0 0 1] and next to nothing along it. The spins turn the opposite way to k as k goes round the point, in Dresselhaus's pattern. Their component along any one axis makes up at most 50% of their squared length, with each direction of k weighted by its splitting squared.", "Spins at the conduction edge: the band's two branches lie within 1 meV of each other. Near Γ they part by 2αk, with a linear coefficient α of 0.22 eV Å across [0 0 1] and next to nothing along it. The spins turn the opposite way to k as k goes round the point, in Dresselhaus's pattern. Their component along any one axis makes up at most 50% of their squared length, with each direction of k weighted by its splitting squared."]}, "run_times": {"this_property": ["r²SCAN single point, 2 runs (8 atoms): 4 s (75 k-points) and 12 s (200 k-points) on 4 vCPUs (AMD EPYC).", "r²SCAN single point with band energies, 3 runs (8 atoms, 147 k-points): from 5 s (bands at 3 k-points) to 29 s (bands at 70 k-points) on 4 vCPUs (AMD EPYC), summing to 40 s.", "r²SCAN+SOC single point with band energies (8 atoms, 75 k-points, with a search for the band edges): 56 s on 16 vCPUs (AMD EPYC).", "Together these used 19 vCPU-minutes."]}}